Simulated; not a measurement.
{"property": "formation energy and charge levels of a defect in a 2D semiconductor or insulator", "host": "monolayer MoS₂ (2H)", "formula": "MoS2", "defect": "Si on a site of S beside a vacancy on a site of S across the layer", "symbol": "Si_S–v_S(across)", "series": ["Atoms on a site of S, beside a vacancy on a site of S across the layer, in monolayer MoS₂, with what is put in changing", "Monolayers with Si on the site of an anion beside a vacancy on the site of an anion across the layer, with the host changing"], "method": "Plane-wave PAW DFT in our DFT code, on a free-standing monolayer that repeats only in its plane, with no symmetry and no vibrations. r²SCAN+rVV10 made 76 rough relaxations in a cell of 48 sites at one k-point, from different sites, remade bonds, random moves and net spins, and from the lowest neutral shapes among 120 relaxations in a learned potential. The search had no starts from the learned potential PET-MAD. In 3,051 other cases its starts gave a neutral form over 0.1 eV (4% of a typical gap) below the other first starts' in 1.0%, and such a form of another defect in 2.4%. That test covered only neutral states. r²SCAN+rVV10 relaxed the lowest few at each charge in the main cell of 108 sites at Γ, and HSE06, which has no dispersion here, relaxed the lowest few of those, and each charge's shape at the next. r²SCAN+rVV10 also tried HSE06's lowest. rev-vdW-DF2 relaxed only r²SCAN+rVV10's lowest, or failing that HSE06's. Each of these three functionals has its own lattice, which is held. Forces were brought under 0.025 eV/Å. The charges from −2 to +2 were tried. The screened hybrid is a single point on HSE06's structure. It is r²SCAN with a share of exact exchange that follows the sheet's calculated screening, from 6% at short range to 100% at long range. Spin–orbit coupling is only in the values that name it, which are single points with any moment along the normal. Each listed charge's lowest state in the main cell was tested by our DFT code's search for lower electronic states. A charged cell is corrected to a lone defect by our own form of the dielectric-slab correction (after Komsa and others, Phys. Rev. X 4, 031044), with r²SCAN+rVV10's static polarisabilities and the far atoms' potentials.", "lab_check_and_known_error": "This kind missed its lab check for levels, sites and ionisation energies, and passed it for the type of doping. The levels were measured by tunnelling in Mo and W dichalcogenides on substrates, while these sheets are free, and are themselves uncertain by 0.1 to 0.35 eV. With spin–orbit shifts added, HSE06's one-electron levels missed 21 measured depths by 0.30 eV on average (14% of the gap, against a mark of 10%), mostly by being shallower, and ordered 87% of clearly different pairs rightly. Its charge transition levels missed 12 by 0.29 eV (15%), the screened hybrid's by 0.27 (14%), and both ordered only 55% rightly. HSE06 had the measured type of doping in 24 of 26 cases, and the site, shape or spin in 10 of 14, some of them measured on thicker crystals, and two hosts' ionisation energies missed by 3% on average. Before doubtful measurements were set aside those were 25 of 29, 10 of 15 and, for three hosts, 6%. No formation energy was checked against a measurement. In r²SCAN+rVV10, and mostly in Mo and W dichalcogenides, a cell about twice as large moved formation energies and levels by 0.02 eV on average (under 1% of the mean energy or gap), though a shallow carrier's can move by 0.2. In that functional VASP repeated 49 formation energies to 0.02 eV on average (0.7% of their mean size), and 99 levels to under 0.01 eV (0.3% of the gap). In 59 cases from across this kind, a search with three times the starts found an HSE06 state that was over 0.1 eV lower (4% of a typical gap) at 10 of 195 charges, by up to 0.85 eV, though at none in a Mo or W dichalcogenide.", "definitions": "A defect counts as named while its guests stay near their sites and no other atom leaves its own by most of a bond. Other defects of the same atoms, such as swaps, weren't searched in full. Charge transition levels are thermodynamic, between the lowest shapes and spins found at each charge, and include the weakly screened energy of charging a sheet in vacuum. Of the band gaps, only the screened hybrid's and G₀W₀'s have that energy too, so a level just beyond another method's edge (a negative depth) can be inside a free sheet's gap. The screened hybrid's depths can be a few tenths of an eV too large, as its gap is mostly wider than G₀W₀'s and lacks spin–orbit coupling. A substrate or a dielectric would narrow the gap, and make donors and acceptors shallower. A carrier spreads over the cell if its mean weight on the outer half of the atoms is over 60% of that on all. A charge that is only such a carrier isn't counted, and a method that doesn't hold a charge has no value for its levels. A defect that is positive at mid-gap acts as a donor, and one that is negative as an acceptor, while a neutral one may still be a deep trap. There two charges are given where a level lies within 0.1 eV, and a neutral defect's spread carrier counts as given up. The screening length is 2π times the in-plane polarisability. One-electron levels are Kohn–Sham eigenvalues above that method's valence band, aligned by the far atoms with no charge correction. They're among the ten bands on either side of the last filled one, less those that spread over the cell. Without spin or spin–orbit coupling each holds two electrons. HSE06's solid reservoirs have r²SCAN+rVV10's cells, which are scaled to its own minimum unless they hold layers, chains or molecules. In a limit that is rich in one of the host's elements, the monolayer sets the other's, and no further compound is considered. A method in which the monolayer is unstable against its elements has no such limits. Heights count from the bent sheet, and nearest atoms are in Å from the defect's middle, with z along the normal. Moments are Hirshfeld's. A small v is a vacancy.", "notes": ["In HSE06 the level to the charge +2 lies well inside the valence band, and isn't listed.", "In HSE06 the level to the charge -2 lies well inside the conduction band, and isn't listed."], "host_values": {"lattice_constants_Å": {"HSE06": [3.15], "r²SCAN+rVV10": [3.172], "rev-vdW-DF2": [3.17]}, "bonds_in_HSE06_Å": {"Mo–S": [2.39]}, "band_gap_eV": {"HSE06": 2.22, "screened hybrid": 2.75, "r²SCAN+rVV10": 1.77, "rev-vdW-DF2": 1.73, "r²SCAN+rVV10 with spin–orbit coupling": 1.73, "G₀W₀ from r²SCAN, on HSE06's structure": 2.49}, "valence_band_from_the_vacuum_eV": {"HSE06": -6.38, "screened hybrid": -6.66, "r²SCAN+rVV10": -6.16, "rev-vdW-DF2": -6.16, "r²SCAN+rVV10 with spin–orbit coupling": -6.12}, "static_screening_length_in_r²SCAN+rVV10_Å": 42.2, "formation_energy_eV_per_formula_unit": {"HSE06": -2.92, "r²SCAN+rVV10": -2.78, "rev-vdW-DF2": -2.68}}, "formation_energy_when_neutral_eV": {"from diamond-structure Si and α-S": {"HSE06": 6.37, "r²SCAN+rVV10": 6.46, "rev-vdW-DF2": 6.19}, "on the two limits": "They are lower bounds, since a guest's own compounds with the host's elements may form first, which can raise them by several eV.", "Mo-rich, with Si from diamond-structure Si": {"HSE06": 3.45, "r²SCAN+rVV10": 3.68, "rev-vdW-DF2": 3.51}, "S-rich, with Si from diamond-structure Si": {"HSE06": 6.37, "r²SCAN+rVV10": 6.46, "rev-vdW-DF2": 6.19}}, "energy_to_part_it_into_its_two_neutral_defects_eV": {"HSE06": 0.23, "r²SCAN+rVV10": 0.26, "rev-vdW-DF2": 0.19}, "charge_with_the_Fermi_level_at_mid_gap": {"HSE06": "0", "screened hybrid": "0", "r²SCAN+rVV10": "0", "rev-vdW-DF2": "0"}, "charges_stable_within_the_gap": {"HSE06": [0, -1], "screened hybrid": [1, 0, -1]}, "charge_transition_levels": [{"transition": "(+1/0)", "from_the_vacuum_eV": {"HSE06": -6.49, "screened hybrid": -6.5, "r²SCAN+rVV10": -6.4, "rev-vdW-DF2": -6.46, "r²SCAN+rVV10 with spin–orbit coupling": -6.4}, "above_the_valence_band_eV": {"HSE06": -0.12, "screened hybrid": 0.16, "r²SCAN+rVV10": -0.24, "rev-vdW-DF2": -0.3, "r²SCAN+rVV10 with spin–orbit coupling": -0.27}, "below_the_conduction_band_eV": {"HSE06": 2.34, "screened hybrid": 2.59, "r²SCAN+rVV10": 2.01, "rev-vdW-DF2": 2.03, "r²SCAN+rVV10 with spin–orbit coupling": 2.0}}, {"transition": "(0/-1)", "from_the_vacuum_eV": {"HSE06": -4.9, "screened hybrid": -4.96, "r²SCAN+rVV10": -4.9, "rev-vdW-DF2": -4.9, "r²SCAN+rVV10 with spin–orbit coupling": -4.9}, "above_the_valence_band_eV": {"HSE06": 1.48, "screened hybrid": 1.7, "r²SCAN+rVV10": 1.26, "rev-vdW-DF2": 1.26, "r²SCAN+rVV10 with spin–orbit coupling": 1.23}, "below_the_conduction_band_eV": {"HSE06": 0.74, "screened hybrid": 1.05, "r²SCAN+rVV10": 0.51, "rev-vdW-DF2": 0.46, "r²SCAN+rVV10 with spin–orbit coupling": 0.5}}], "agreement_of_the_methods": "HSE06, r²SCAN+rVV10 and rev-vdW-DF2 agree on the sign of the formation energy from the elements, and span 0.27 eV, or 4% of the largest. HSE06, screened hybrid, r²SCAN+rVV10 and rev-vdW-DF2 agree on its charge at mid-gap. From the vacuum, the 4 functionals' (+1/0) levels span 0.10 eV, or 5% of HSE06's gap. From the vacuum, the 4 functionals' (0/-1) levels span 0.06 eV, or 3% of HSE06's gap.", "states": [{"charge": 1, "method": "HSE06", "net_spin_μB": 1, "structure": "One Si lies 0.26 Å inwards from a site of S, with 3 Mo at 2.33 Å. A site of S is empty, and around it Mo–Mo is 3.36 Å, against 3.15 Å in the perfect sheet. The two sites are 3.10 Å apart, one above the other.", "largest_moments_μB": ["Mo 0.15", "Mo 0.15", "Mo 0.15", "Mo 0.06", "Mo 0.06", "Mo 0.06", "Mo 0.06"], "Bader_charges_e": ["Si +0.41"], "one_electron_levels_in_the_gap_eV": {"HSE06": ["1.46 (×2): up, empty, 71% on Mo, 29% on S", "1.59: up, empty, 42% on Si, 38% on Mo, 21% on S", "0.38: down, empty, 65% on Mo, 31% on S, 5% on Si", "1.70: down, empty, 40% on Mo, 40% on Si, 21% on S", "1.81 (×2): down, empty, 71% on Mo, 28% on S"], "r²SCAN+rVV10 with spin–orbit coupling": ["0.09: empty", "1.06: empty", "1.09: empty", "1.21 (×2): empty", "1.26 (×2): empty"]}, "charge_correction_eV": 0.8, "nearest_atoms": ["Si 0.00 0.00 1.32", "Mo 0.00 -1.94 0.04", "Mo -1.68 0.97 0.04", "Mo 1.68 0.97 0.04", "S -1.56 2.73 -1.53", "S 1.59 -2.72 -1.52", "S 3.15 -0.01 -1.52", "S 1.56 2.73 -1.53", "S -3.15 -0.01 -1.52", "S -1.59 -2.72 -1.52", "S -1.62 2.75 1.60", "S 3.19 0.03 1.60", "S 1.62 2.75 1.59", "S -3.19 0.03 1.60", "S 1.57 -2.78 1.60", "S -1.57 -2.78 1.60"], "next_states_found": [{"higher_by_eV": {"HSE06": 0.38}, "net_spin_μB": 1, "structure": "One Si lies 0.79 Å outwards and 0.91 Å sideways from a site of S, with 2 S at 2.42 and 2.45 Å and 2 Mo at 2.54 and 3.12 Å. From it, that site's other neighbours are 1 Mo at 3.36 Å. A site of S is empty, and around it Mo–Mo is 2.81, 2.89 and 3.03 Å, against 3.15 Å in the perfect sheet. The two sites are 3.10 Å apart, one above the other."}]}, {"charge": 0, "method": "HSE06", "net_spin_μB": 0, "structure": "One Si lies 0.22 Å inwards from a site of S, with 3 Mo at 2.32 Å. A site of S is empty, and around it Mo–Mo is 3.34 Å, against 3.15 Å in the perfect sheet. The two sites are 3.10 Å apart, one above the other.", "Bader_charges_e": ["Si +0.36"], "one_electron_levels_in_the_gap_eV": {"HSE06": ["0.09: filled, 64% on Mo, 34% on S", "1.79 (×3): empty, 60% on Mo, 26% on S, 14% on Si"], "r²SCAN+rVV10 with spin–orbit coupling": ["0.05 (×2): filled", "1.24 (×4): empty", "1.32 (×2): empty"]}, "nearest_atoms": ["Si 0.00 0.00 1.38", "Mo 0.00 -1.93 0.09", "Mo -1.67 0.96 0.09", "Mo 1.67 0.96 0.09", "S -1.55 2.71 -1.51", "S 1.57 -2.70 -1.51", "S 3.12 -0.01 -1.51", "S 1.55 2.71 -1.51", "S -3.13 -0.01 -1.51", "S -1.57 -2.70 -1.51", "S -1.62 2.75 1.62", "S 1.57 -2.78 1.62", "S 3.19 0.03 1.62", "S 1.62 2.75 1.62", "S -3.19 0.03 1.62", "S -1.57 -2.78 1.62"]}, {"charge": -1, "method": "HSE06", "net_spin_μB": 1, "structure": "One Si lies 0.05 Å outwards from a site of S, with 3 Mo at 2.41 Å. A site of S is empty, and around it Mo–Mo is 3.16 Å, against 3.15 Å in the perfect sheet. The two sites are 3.10 Å apart, one above the other.", "largest_moments_μB": ["Si 0.56", "Mo 0.11", "Mo 0.11", "Mo 0.10"], "Bader_charges_e": ["Si +0.24"], "one_electron_levels_in_the_gap_eV": {"HSE06": ["0.16 (×3): up, filled, 61% on Mo, 29% on S, 9% on Si", "0.54: up, filled, 44% on Mo, 34% on Si, 22% on S", "2.09 (×2): up, empty, 72% on Mo, 28% on S", "0.27 (×3): down, filled, 60% on Mo, 28% on S, 11% on Si", "2.15 (×2): down, empty, 73% on Mo, 26% on S", "2.21: down, empty, 40% on Si, 38% on Mo, 22% on S"], "r²SCAN+rVV10 with spin–orbit coupling": ["0.14 (×2): filled", "0.21 (×2): filled", "0.25: filled", "0.29: filled", "0.55: filled", "1.52: empty", "1.57 (×2): empty", "1.62: empty"]}, "charge_correction_eV": 0.75, "nearest_atoms": ["Si 0.00 0.00 1.64", "Mo 1.58 0.91 0.07", "Mo 0.00 -1.82 0.07", "Mo -1.58 0.91 0.07", "S -1.53 2.69 -1.51", "S 1.56 -2.67 -1.51", "S 3.09 -0.02 -1.51", "S 1.53 2.69 -1.51", "S -3.09 -0.02 -1.51", "S -1.56 -2.67 -1.51", "S -1.59 2.71 1.60", "S -3.14 0.03 1.60", "S 1.55 -2.73 1.60", "S 3.14 0.03 1.60", "S 1.59 2.71 1.60", "S -1.55 -2.73 1.60"], "next_states_found": [{"higher_by_eV": {"HSE06": 0.22}, "net_spin_μB": 1, "structure": "One Si lies 0.22 Å inwards from a site of S, with 3 Mo at 2.33 Å. A site of S is empty, and around it Mo–Mo is 3.34 (×2) and 3.46 Å, against 3.15 Å in the perfect sheet. The two sites are 3.10 Å apart, one above the other."}]}], "lowest_neutral_shapes_of_the_search": [{"method": "r²SCAN+rVV10, roughly, in the small cell", "above_the_lowest_eV": 0.0, "net_spin_μB": 0, "structure": "One Si lies 0.24 Å inwards from a site of S, with 3 Mo at 2.33 Å. A site of S is empty, and around it Mo–Mo is 3.36 Å, against 3.17 Å in the perfect sheet. The two sites are 3.12 Å apart, one above the other."}, {"method": "r²SCAN+rVV10, roughly, in the small cell", "above_the_lowest_eV": 0.82, "net_spin_μB": 0, "structure": "One Si lies 0.49 Å outwards and 0.22 Å sideways from a site of S, with 3 Mo at 2.61, 2.70 and 2.74 Å. A site of S is empty, and around it Mo–Mo is 2.74 and 3.07 (×2) Å, against 3.17 Å in the perfect sheet. The two sites are 3.12 Å apart, one above the other. Of the host's atoms, these have drawn together: Mo–Mo from 3.17 to 2.74 Å."}], "run_times": ["r²SCAN+rVV10 single point in our DFT code (48 atoms): 16 s on 4 vCPUs (AMD EPYC).", "r²SCAN+rVV10 rough relaxations of the search, up to eight in turn, in our DFT code, 20 runs (47 atoms): 56 to 1,177 s each on 4 vCPUs (AMD EPYC 9755).", "relaxations with a learned potential, and not DFT (47 atoms): 5 s on one shared H100.", "r²SCAN+rVV10 single point in our DFT code, 7 runs (107 to 108 atoms): 25 to 109 s each on 16 vCPUs (AMD EPYC, AMD EPYC 9755, Intel Xeon 6975P-C).", "r²SCAN+rVV10 relaxation in our DFT code, 14 runs (107 atoms): 78 to 236 s each on 16 vCPUs (AMD EPYC 9755, Intel Xeon 6975P-C).", "HSE06 single point in our DFT code (108 atoms): 13 s on one H200.", "HSE06 relaxation in our DFT code, 11 runs (107 atoms): 11 to 26 s each on one H100.", "HSE06 search for a lower electronic state in our DFT code, 5 runs (107 atoms): 27 to 61 s each on one H100.", "r²SCAN+rVV10 search for a lower electronic state in our DFT code, 7 runs (107 atoms): 251 to 448 s each on 16 vCPUs (AMD EPYC 9755, Intel Xeon 6975P-C).", "screened hybrid single point in our DFT code (108 atoms): 22 s on one H200.", "screened hybrid single point with a search for a lower electronic state in our DFT code, 5 runs (107 atoms): 29 to 85 s each on one H100.", "rev-vdW-DF2 single point in our DFT code (108 atoms): 21 s on 16 vCPUs (AMD EPYC).", "rev-vdW-DF2 relaxation with a search for a lower electronic state in our DFT code, 5 runs (107 atoms): 80 to 223 s each on 16 vCPUs (AMD EPYC 9755).", "r²SCAN+rVV10 spin–orbit single point in our DFT code (108 atoms): 10 s on one H200.", "r²SCAN+rVV10 spin–orbit single point with a search for a lower electronic state in our DFT code, 5 runs (107 atoms): 15 to 35 s each on one H100."]}